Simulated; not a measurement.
{"formula": "KTl", "space_group": "P6_3/mmc", "property": "Bader charges", "method": {"name": "r²SCAN, with Bader's analysis of the density", "program": "our DFT code", "known_error": "In our tests on over 100 crystals, our DFT code's and VASP's mean charges of an element differed by 0.01 e in the median, and by about 0.3 e at most, in perchlorates, where our DFT code's match a calculation with all the electrons."}, "notes": ["Sites are numbered by element in the order of the structure's list, and are given only where an element's atoms differ by 0.05 e or more.", "A Bader charge is not an oxidation state: in a salt it's usually smaller, and in an alloy it also counts how the atoms share the space.", "Our own script averages the atoms' charges, and gives any maximum of the density on a bond between two like atoms of a non-metal or metalloid to those atoms.", "Electrons between the atoms, as in an electride, count as an atom's unless the density has a maximum there.", "The values leave out spin–orbit coupling.", "The remaining notes are on the crystal's structure and ground state.", "A real form can lie above another if it is made at high pressure or temperature. DFT can also misrank two forms, as r²SCAN puts rutile above anatase, and hcp Co above bcc."], "caution": "The crystal's structure or ground state is in some doubt; see the notes after the results.", "values": {"mean_charges_e": {"K": 0.71, "Tl": -0.71}, "charges_of_unlike_sites_e": {"Tl1": -0.62, "Tl2": -0.81}, "mean_basin_volumes_Å3": {"K": 26.9, "Tl": 51.3}}, "structure": {"cell": {"a": 5.372, "c": 12.526}, "sites": [["K", "4f", "1/3", "2/3", 0.5913], ["Tl", "2b", 0, 0, 0.25], ["Tl", "2c", "1/3", "2/3", 0.25]], "relaxed_in": "r²SCAN", "starting_structure": "a calculated one from the Materials Project"}, "ground_state": {"method": "r²SCAN", "program": "our DFT code", "energy_above_hull_meV_per_atom": 35, "magnetic_order": "none"}, "notes_on_the_results": {"notes": ["The remaining notes are on the crystal's structure and ground state.", "The crystal lies 35 meV per atom above another structure of this formula, one from the Materials Project in space group Cmce.", "The ground state's bands, in r²SCAN, touch or overlap only slightly, and that functional can close a real gap.", "Spin–orbit coupling takes the ground state's density of states at the Fermi level from 0.15 to 0.07 per eV per atom."]}, "run_times": {"this_property": ["Our DFT code, r²SCAN single point with Bader charges (8 atoms, 324 k-points): 16 s on 4 vCPUs (AMD EPYC)."]}}